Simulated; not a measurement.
{"formula": "YNiO3", "space_group": "R-3c", "property": "a calculation that gave no result", "of": {"calculation": "magnetocrystalline anisotropy", "settings": {"functional": "r2SCAN", "self-consistent": false}}, "method": {"name": "magnetocrystalline anisotropy, for the crystal as relaxed in r²SCAN+U (U = 2.4 eV on Ni)", "program": "dft"}, "notes": ["The remaining notes are on the crystal's structure and ground state.", "r²SCAN+U can choose the wrong magnetic order, or give one to a crystal that really has none."], "caution": "The crystal's structure or ground state is in some doubt; see the notes after the results.", "structure": {"cell": {"a": 5.395, "c": 12.486}, "sites": [["Y", "6a", 0, 0, 0.25], ["Ni", "6b", 0, 0, 0], ["O", "18e", 0.413, 0, 0.25]], "relaxed_in": "r²SCAN+U (U = 2.4 eV on Ni)", "starting_structure": "a calculated one from the Alexandria database"}, "ground_state": {"method": "r²SCAN+U", "program": "dft", "energy_above_hull_meV_per_atom": 47, "magnetic_order": "ferromagnetic"}, "notes_on_the_results": {"notes": ["The anisotropy is not settled, since the spins' response to spin–orbit coupling could not be solved.", "The remaining notes are on the crystal's structure and ground state.", "The crystal lies 47 meV per atom above another structure of this formula, one from the Materials Project in space group Pnma.", "The Ni ions lie on a symmetry axis and, by a rough count from the net moment, may have their d level partly filled, and no run started from a Jahn–Teller distortion that alternates from ion to ion. So r²SCAN+U could have missed a gap that needs such a distortion, or an order of the orbitals or charges.", "The crystal comes out as a metal with its U, which suits insulators: a U favours moments, and an order of charges or orbitals that would open a gap can be missed."]}, "run_times": {"this_calculation": ["r²SCAN single point with force-theorem magnetic anisotropy, stopped by an error (10 atoms, 7×7×7 k-mesh, spin-polarised): 22 s on 16 vCPUs (AMD EPYC)."]}}